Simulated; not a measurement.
{"formula": "LuAcS3", "space_group": "Cmcm", "property": "refractive index and optical absorption", "method": {"name": "r²SCAN by independent particles, moved to HSE06's gap, without excitons, local fields, phonons or spin–orbit coupling", "program": "dft", "known_error": "In our tests on 54 crystals with direct gaps over 1.2 eV, it missed the refractive index measured below the gap by 3% on average, while Abbe numbers were about a quarter too high, and absorption near the edge was often only half the measured."}, "notes": ["The onsets share the error of HSE06's gap. In our tests on 150 semiconductors to which it gave 1 to 4 eV, HSE06 missed the measured gap by 0.3 eV on average, and was up to about 1 eV too narrow in ionic ones.", "Coordinates of k are in the reciprocal axes of the conventional cell.", "The remaining notes are on the crystal's structure and ground state.", "The gap in r²SCAN is typically 20 to 30% too narrow, by our tests."], "caution": "The crystal's structure or ground state is in some doubt; see the notes after the results.", "structure": {"cell": {"a": 4.004, "b": 12.779, "c": 9.692}, "sites": [["Lu", "4a", 0, 0, 0], ["Ac", "4c", 0, 0.255, 0.25], ["S", "4c", 0, 0.9244, 0.25], ["S", "8f", 0, 0.3624, 0.5572]], "relaxed_in": "r²SCAN", "starting_structure": "a guess, made by putting other elements into another crystal's structure, and relaxing or resizing it with learned potentials"}, "values": {"refractive_index_at_long_wavelengths": 2.45, "electronic_permittivity": 6.02, "refractive_index_at_589_nm": 2.59, "refractive_index_at_589_nm_by_polarisation": {"along a": 2.63, "along b": 2.57, "along c": 2.57}, "birefringence_at_long_wavelengths": 0.046, "birefringence_at_589_nm": 0.063, "abbe_number": null, "onset_of_direct_absorption_at_1_per_μm_eV": 2.83, "onset_above_band_gap_eV": 1.08, "onset_of_direct_absorption_at_10_per_μm_eV": 4.01, "direct_absorption_at_589_nm_per_μm": 0, "efficiency_of_an_ideal_solar_cell_0.5_μm_thick_by_direct_absorption_percent": 4.5}, "ground_state": {"method": "r²SCAN", "program": "dft", "energy_above_hull_meV_per_atom": 16, "magnetic_order": "none"}, "notes_on_the_results": {"notes": ["Every transition is moved up by 0.51 eV, which makes the least direct gap 2.27 eV, as in HSE06. The band gap in HSE06 is 1.75 eV, and without phonons nothing is absorbed between the two.", "The transition across r²SCAN's least direct gap, at a point near k = (0, 0.78, 0), is weak: its Kane energy 2|p|²/m is 0.01 eV, as a mean over polarisations (0.00 along a, 0.00 along b and 0.03 along c). The first transition at that point whose mean Kane energy is 1 eV or more lies 2.23 eV higher.", "Direct absorption that is under 1 per μm, but can still matter in a thick piece, begins at the least direct gap of 2.27 eV.", "The polarisations' onsets lie close together: their spread, from where one reaches 1 per μm to where all do, is 0.07 eV.", "Up to 9 eV, the mean ε₂, smoothed by 0.1 eV, has peaks of 9.7 at 5.4 eV and 9.8 at 6.9 eV.", "The mean index rises by 0.1241 from 656 to 486 nm, for an Abbe number of 12.8, which doesn't count, since the crystal absorbs at or near those wavelengths.", "Sunlight (AM1.5G) offers 21.0 mA/cm² above the band gap of 1.75 eV, of which a film 500 nm thick on a mirror, with no reflection at its front, absorbs 3.5 by direct transitions. With only the radiative loss of a perfect absorber with that gap, a film's efficiency would be 4.5%. With so indirect a gap a real film also absorbs with a phonon's help, as silicon does, and could be far more efficient.", "The remaining notes are on the crystal's structure and ground state.", "The crystal lies 16 meV per atom above another structure of this formula, one built by analogy with a form of LaLuS₃, in space group Pnma."]}, "run_times": {"this_property": ["HSE06 single point with band energies (10 atoms, 81 k-points, bands at 4 k-points): 29 s on 32 vCPUs (Intel Xeon).", "r²SCAN single point with independent-particle optics, 2 runs (10 atoms, 80 k-points): 41 s (1 k-point for the optics, 52 empty bands) and 14 min (80 empty bands, k·p interpolation between the k-points) on 4 vCPUs (Intel Xeon).", "Together these used 75 vCPU-minutes."]}}